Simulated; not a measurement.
{"formula": "C2H10Br2N4OS2", "space_group": "P2/c", "property": "band gap", "method": {"name": "HSE06, without phonons or spin–orbit coupling, but for the values that name the coupling", "program": "dft", "known_error": "In our tests on crystals of molecules or rare-gas atoms, HSE06's gap was 2 to 4.6 eV narrower than our G₀W₀'s and 3.8 narrower than one measured band gap, though 0.3 above one edge of absorption."}, "notes": ["Coordinates of k are in the reciprocal axes of the conventional cell."], "structure": {"cell": {"a": 8.607, "b": 4.92, "c": 12.242, "beta": 99.13}, "sites": [["C", "4g", 0.3205, 0.0896, 0.1458], ["H", "4g", 0.0624, 0.3399, 0.8035], ["H", "4g", 0.0967, 0.0313, 0.1732], ["H", "4g", 0.1224, 0.2779, 0.073], ["H", "4g", 0.3732, 0.3593, 0.0348], ["H", "4g", 0.4628, 0.1796, 0.3952], ["O", "2e", 0, 0.7816, 0.25], ["N", "4g", 0.1698, 0.1425, 0.1319], ["N", "4g", 0.4192, 0.2157, 0.0922], ["S", "4g", 0.3814, 0.1694, 0.7454], ["Br", "4g", 0.2027, 0.3625, 0.4267]], "relaxed_in": "r²SCAN+rVV10", "starting_structure": "a measured one from the Crystallography Open Database"}, "values": {"band_gap_eV": 4.46, "gap_type": "indirect", "valence_top_at": "zone-boundary point k = (0.5, 0.5, 0)", "conduction_bottom_at": "zone-boundary point k = (0.5, 0, 0)", "least_direct_gap_eV": 4.5, "least_direct_gap_at": "zone-boundary point k = (0.5, 0, 0)", "band_gap_with_spin_orbit_eV": 4.39}, "ground_state": {"method": "r²SCAN+rVV10", "program": "dft", "energy_above_hull_meV_per_atom": 95, "band_gap_eV": 3.52, "magnetic_order": "none"}, "notes_on_the_results": {"notes": ["The gap with spin–orbit coupling is HSE06's, less the 0.07 eV that the coupling takes from the gap in r²SCAN on this structure."]}, "run_times": {"this_property": ["HSE06 single point with band energies (42 atoms, 12 k-points, bands at 8 k-points): 20 s on 16 vCPUs (AMD EPYC).", "r²SCAN single point, 2 runs (42 atoms): 7 s (24 k-points) and 13 s (80 k-points) on 16 vCPUs (AMD EPYC).", "r²SCAN single point with band energies, 3 runs (42 atoms, 24 k-points): from 8 s (bands at 10 k-points) to 15 s (bands at 61 k-points) on 16 vCPUs (AMD EPYC), summing to 36 s.", "r²SCAN+SOC single point with band energies (42 atoms, 24 k-points, with a search for the band edges over many further k-points): 17 s on 16 vCPUs (AMD EPYC).", "Together these used 25 vCPU-minutes.", "Of these, the runs added for a study of the band edges with spin–orbit coupling (methods run: r²SCAN, r²SCAN+SOC) used 19 vCPU-minutes.", "A calculation may also rest on runs that weren't added for it."]}}